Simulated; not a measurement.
{"step": "H2* → 2 H*", "covered_by": "F*, 20 in the cell, or 12.7 a nm²", "face": "IrSi(011)", "about": "Part of a network of reactions for the thermal atomic layer deposition of IrSi on itself. The slab was cut from the crystal at rev-vdW-DF2's lattice (a = 5.556, b = 3.295, c = 6.265 Å), and is 7.4 Å thick, with its lowest 50% of atoms held and Si outermost. In rev-vdW-DF2 it had the lowest surface energy, by only 1 to 3%, of 38 endings of 9 low-index faces that aren't polar, each in its smallest cell, at chemical potentials midway between those of the film's equilibria with its two neighbouring solids. In rev-vdW-DF2's tests of this slab with Cl, CO and an adatom, a finer k-mesh than the energies' moved an energy of adsorption by up to 0.03 eV (1.6%), and more held layers by 0.07 eV (4.1%), where the percentages are of those energies' mean size.", "method": "Plane-wave PAW DFT in our DFT code. rev-vdW-DF2 made the structures and vibrations, from starts that learned potentials proposed, and r²SCAN+rVV10, optB88-vdW and RPBE are single points on those structures. optB88-vdW is close kin to rev-vdW-DF2, so their agreement shows little. RPBE has no dispersion, so it binds large fragments too weakly, to the slab and to each other. A star marks what is adsorbed. Energies are electronic, with no zero-point energy unless they say so. PET-MAD ran with D3 dispersion. The slab is Ir48Si48, with its lowest 48 atoms held, in a cell of 1.57 nm² by 25 Å, with a dipole correction. Its k-mesh is 2×2 shifted for structures and 2×2 shifted for energies, which are extrapolated from a Gaussian smearing of 0.2 eV. Each energy had a search for lower electronic states. rev-vdW-DF2's also tested for a magnet, and the other methods have spin only where it found one. In a bond or a structure the slab's atoms are marked (s) and the layer's (l), and z is from the slab's highest atom under the layer alone. Atoms count as bonded within 1.22 times the sum of their covalent radii plus 0.1 Å, and hollows of different stacking aren't told apart. Wavenumbers are with the slab held still, so by the reduced mass the stretch of a bond to one of its atoms is too low, by up to about half where that atom is much the lighter. The layer is held still too, so the stretch of a heavy atom's bond to one of its light atoms can be several times too low. The layer's copies are spectators, and whatever the equation names is added to them. Every structure has that same count, which stay whole on the slab but are arranged anew, and its energy is taken against the layer alone, as its own search arranged it, which needn't be the lowest way. What is added can squeeze the spectators into the rest of a small cell, which can cost more than on a wide face at this coverage. Only a metal atom that is added, bare or in a complex, may bond to spectators, and not if one of its ligands is their like. Any other bond to one counts as another species, and so as another step. Whether such a layer would form, or last at a process's temperature, isn't tested here. Each reactant and product is at its lowest found, in a cell of its own with the whole layer.", "the_layer_alone_in_rev-vdW-DF2": {"copies_by_their_bonds": {"F to 1 Si": 14, "F to 1 Ir and 1 Si": 6}, "it_rebuilds_the_face": "It moves atoms of the slab by up to about 1.6 Å."}, "search": "The learned potential PET-MAD began 18 scans and 40 guesses with the bonds half made, tried tops in 96 further arrangements of the spectators, and refined the lowest. A further search put DFT's top on the clean face among the spectators.", "known_errors": ["Against 15 barriers of small molecules on Ru, Rh, Ir and NiAl, derived from measurements (three are those of functionals that match molecular beams, one of them RPBE), the mean absolute error was 0.41 eV (46% of the mean size) in rev-vdW-DF2, 0.50 (55%) in r²SCAN+rVV10, 0.35 (39%) in optB88-vdW and 0.16 (18%) in RPBE. On average rev-vdW-DF2 put the 7 from the gas 0.56 eV (77%) too low, the 5 splittings on the surface 0.29 eV (31%) too low and the 3 recombinations 0.28 eV (22%) too high. In rev-vdW-DF2, 29 differences between them of over 0.2 eV (0.87 on average) were 58% off, and 86% had the right sign. So rev-vdW-DF2 missed our pass mark (0.2 eV and 25%, with differences under 50% off and 85% right in sign). RPBE met it. Trends between faces are barely tested. No measured case had a halogen, a precursor or a large ligand, or was on Mo or a silicide.", "That check is of clean faces. Among spectators only two values were checked, water's binding among O on Ru and CO's barrier to burning among O on Rh (with 0.44 of a layer, against the measured 0.5), and the mean absolute error was 0.18 eV (20% of the mean size) in rev-vdW-DF2, 0.33 (37%) in r²SCAN+rVV10, 0.18 (21%) in optB88-vdW and 0.27 (30%) in RPBE. These are too few for a pass.", "A lower arrangement may exist. A fragment that is no step's reactant has seldom had such a start.", "Of 161 random states and tops on covered faces, a search twice as long from another seed found one lower by over 0.1 eV for 29 (18%), by 1.12 eV at most, and only a higher one for 25. It found one for 1 of the 2 that had none.", "In 14 random cases with no spin in the narrower cells, VASP's r²SCAN+rVV10 gave the saddles' heights over their two ends within 0.008 eV of this program's on average (1.0% of their mean size), and 0.04 eV at worst."], "outcome": "Its barrier is unknown, which doesn't show that the step is slow. At the top that was found, a spectator had reacted or been pushed off, or an atom of the slab had left its site. That may mean that the layer leaves it no room or reacts with it, or only that the search failed.", "reaction_energy_eV": {"covered": {"r²SCAN+rVV10": -2.12, "optB88-vdW": -1.56, "RPBE": -1.4, "signs": "agree"}, "clean": {"rev-vdW-DF2": -0.66, "r²SCAN+rVV10": -0.99, "optB88-vdW": -0.51, "RPBE": -0.48}}, "doubts": ["Some of these results are doubtful; see the notes after them."], "notes_on_the_results": {"doubts": ["H2*, with the layer, moves an atom of the slab by about 1.9 Å, so it doesn't simply lie on the face as that was cut.", "In rev-vdW-DF2 3 of 6 starts of H2* didn't stay as they were. The lowest of those moved an atom of the surface by 2.4 Å, 0.75 eV below the given state, which may be short-lived.", "H*, with the layer, moves an atom of the slab by about 1.92 Å, so it doesn't simply lie on the face as that was cut.", "In rev-vdW-DF2 1 of 4 starts of H* didn't stay as they were. The lowest of those moved an atom of the surface by 2.4 Å, 0.13 eV below the given state, which may be short-lived.", "The layer itself may not last. In rev-vdW-DF2 a structure of it in which one of the slab's atoms left its site lay 0.42 eV lower, and was set aside."]}, "run_times": ["a search for a fragment's layers with the learned potential PET-MAD (120 atoms): 2,787 s on 16 vCPUs (AMD EPYC).", "anneals by molecular dynamics, and relaxations with a learned potential, and not DFT (116 atoms): 108 s on one shared H100.", "relaxations with a learned potential, and not DFT (116 atoms): 1 s on one shared H100.", "rev-vdW-DF2 relaxation of a slab in our DFT code, 4 runs (116 atoms): 159 to 416 s each on 16 vCPUs (AMD EPYC).", "rev-vdW-DF2 single point on a slab in our DFT code, with a search for lower electronic states, 4 runs (116 to 118 atoms): 49 to 441 s each on 16 vCPUs (AMD EPYC, Intel Xeon).", "a search for a fragment's poses with the learned potential PET-MAD (98 atoms): 167 s on 16 vCPUs (AMD EPYC).", "a search for a step's saddles with the learned potential PET-MAD, 3 runs (98 to 118 atoms): 2,018 to 3,557 s each on 16 vCPUs (AMD EPYC, Intel Xeon).", "a search for a fragment's poses among spectators with the learned potential PET-MAD (118 atoms): 1,761 s on 16 vCPUs (Intel Xeon).", "rev-vdW-DF2 search for a saddle and its ends in our DFT code, with the learned potential PET-MAD choosing the steps (118 atoms): 2,347 s on 16 vCPUs (AMD EPYC).", "r²SCAN+rVV10 single point on a slab in our DFT code, with a search for lower electronic states, 2 runs (116 to 118 atoms): 322 to 334 s each on 16 vCPUs (Intel Xeon).", "optB88-vdW single point on a slab in our DFT code, with a search for lower electronic states, 2 runs (116 to 118 atoms): 41 to 105 s each on 16 vCPUs (AMD EPYC, Intel Xeon).", "RPBE single point on a slab in our DFT code, with a search for lower electronic states, 2 runs (116 to 118 atoms): 43 to 44 s each on 16 vCPUs (AMD EPYC, Intel Xeon).", "rev-vdW-DF2 force constants of an adsorbate by finite differences in our DFT code (118 atoms): 370 s on 16 vCPUs (AMD EPYC)."]}